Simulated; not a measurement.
{"film": "organosilicate glass (SiCOH) with one methyl group to each Si", "gas": "H₂O", "bond": "Si–O", "reaction": "Si–O + H₂O → Si–OH + H–O", "method": "Plane-wave PAW DFT in VASP 6.6.1, at Γ, in fixed periodic cells with one molecule and no spin. The learned potential PET-MAD, with D3(BJ), proposed paths from each bond's roomiest sides, chose the bonds that DFT repeats, and chose the optimiser's steps. r²SCAN+rVV10 converged every minimum and saddle on its own forces at 400 eV, and relaxed down both sides of each saddle. Vibrations, and the energies that an outcome or a doubt quotes, are also at those settings. The other energies are single points at those structures, at 600 eV and with harder PAW datasets for most non-metals, in r²SCAN+rVV10, r²SCAN, rev-vdW-DF2 and PBE0-D3(BJ), of which the last three may prefer other structures. The top and the products were also tried as a triplet and with opposed spins, in r²SCAN+rVV10.", "cells": "The film is modelled by 5 periodic cells, with no surface, which were chosen from 12 for a low energy and a wide gap. Each was built from chosen groups, with no dangling bond, by Wooten, Winer and Weaire's bond switching on our own rough springs, at a chosen 1.3 g/cm³, so its chemistry is assumed, and a deposited film has more defects. The learned potential PET-MAD-S 1.6 then relaxed each, with or without a brief anneal, and kept whichever of 70 or more local disturbances lowered it, and r²SCAN+rVV10 relaxed it to zero stress. This record uses 3 of them, with their atoms relaxed again in VASP.", "atoms_in_a_cell": {"Si": 22, "C": 22, "O": 33, "H": 66}, "check_against_measurements": "These reactions missed our check against the literature, which is thin, and covers only H₂O and H₂ at Si–O, Ge–O, Si–Si and Si–N. With zero-point energies, r²SCAN+rVV10's lowest energies of reaction were 0.5 to 1.6 eV under four measured enthalpies, in silica, a sodium silicate and amorphous silicon, with one sign right. That mean error of 1.1 eV, or 530% of their size, misses both our first mark of 35% and the looser 0.3 eV that replaced it. Looking afterwards, we found each measured value between our lowest and typical ones, so these quickly made cells' most strained bonds are probably weaker than those that such measurements see. Only two of three measured orders were right, as H₂ came out harder to free from silicon than from its nitride. Two barriers met their mark of 25% on average, which says little: H₂'s release from silicon was 36% too high, and SiO₂'s typical barrier for H₂O matched a value that a model only extrapolates from the growth of cracks.", "known_errors": "In 14 such reactions of small molecules, all four functionals put the top too low against CCSD(T), by 0.16 to 0.23 eV on average (12 to 18%). So their agreement doesn't bound the error, and a rate may be 10³ to 10⁴ times too high at 25 °C, though tunnelling would raise the true one. Their energies of reaction were 0.03 to 0.05 eV off (4 to 8%). At 26 bonds in films, none of them a sulphide or selenide, our second DFT code agreed in r²SCAN+rVV10 to about 0.01 eV (1 to 2%). So did a 2×2×2 mesh, but for In₂O₃ and silicon's Si–Si, where it was 0.05 to 0.08 eV higher (3 to 13%). The search can miss the molecule's lowest pose near a bond, which leaves a barrier too low. The rest is by the learned potential. In a cell twice as wide, tops moved by 0.05 eV on average (3%) and products by 0.08 eV (13%), mostly down. The choice of random bonds leaves a typical value unsure by about 0.2 eV (11% of a top, and 27% of an energy of reaction), and a lowest value depends on these cells' few most strained bonds. In eight cases of silicon's compounds with no metal, a search with twice the effort moved no lowest or median top or energy of reaction by over 0.07 eV (7% of their mean size).", "definitions": "The molecule H–Y splits across one of the film's bonds M–X, to give M–Y and X–H. Here M is Si, X is O, and Y is the molecule's O. Energies over the free gas include the strain of making room in a cell of fixed volume, which a surface would spare, and which can outweigh the bonds' own energies in a dense film or for a large molecule. The molecule reacts alone, inside the film. A second molecule, a surface, a charge or a radical can lower the barrier greatly. Other reactions, as where H goes to an atom that isn't bonded to M, weren't searched, and may be easier or end lower. These products too may lie lower once they have moved further apart. The top is the path's highest saddle, and the barrier counts from the lowest minimum found before it, which is usually the intact molecule near the bond or bound to M. Its way through the film to that minimum isn't included, and may be the slower step. The potential also proposed other forms of the molecule and of the products near the path's two ends, and the ways between those and the path weren't followed. The energy of reaction is that of the products' lowest form found. Where the film relaxed lower once the gas was taken away, energies count from that. Rates are for one bond, by harmonic transition-state theory, with no tunnelling or back reaction. Only the molecule, M, X and X's own H vibrate, none more softly than 60 cm⁻¹. A prefactor goes with the barrier as given, and so holds the zero-point term. The rate at 1 bar is the rate once there times the chance that a molecule is there, in equilibrium with an ideal gas, and free energies have each gas at 1 bar. The film needn't last at these temperatures.", "search": "The cells have 198 such bonds. The potential searched 24 at random, and 24 more whose tops or products were their cell's lowest in a quicker look at the rest. At the random ones it found a saddle at 24. Those counts aren't DFT's.", "summary_eV": {"the lowest top over the free gas": {"r²SCAN+rVV10": 0.97, "r²SCAN": 1.19, "rev-vdW-DF2": 0.98, "PBE0-D3(BJ)": 1.12}, "the barrier at the bond with the lowest top": {"r²SCAN+rVV10": 1.27, "r²SCAN": 1.29, "rev-vdW-DF2": 1.09, "PBE0-D3(BJ)": 1.26}, "the lowest energy of reaction": {"r²SCAN+rVV10": -0.59, "r²SCAN": -0.46, "rev-vdW-DF2": -0.56, "PBE0-D3(BJ)": -0.53}, "a typical top over the free gas": {"r²SCAN+rVV10": 1.26, "r²SCAN": 1.44, "rev-vdW-DF2": 1.26, "PBE0-D3(BJ)": 1.38, "note": "It's over 3 bonds."}, "a typical barrier": {"r²SCAN+rVV10": 1.61, "r²SCAN": 1.62, "rev-vdW-DF2": 1.48, "PBE0-D3(BJ)": 1.62, "note": "It's over 3 bonds."}, "a typical energy of reaction": {"r²SCAN+rVV10": -0.05, "r²SCAN": 0.13, "rev-vdW-DF2": 0.07, "PBE0-D3(BJ)": 0.04, "note": "It's over 3 bonds."}}, "methods_agree_on": {"the sign of the lowest energy of reaction": true, "the sign of a typical energy of reaction": false, "the order of the bonds' tops": true, "the order of their energies of reaction": true}, "bonds": [{"cell": 1, "atoms_M_and_X": [2, 48], "chosen_for": "being typical", "outcome": "The path has one saddle.", "over_the_free_gas_and_the_bare_film_eV": {"before the top": {"r²SCAN+rVV10": -0.45, "r²SCAN": -0.29, "rev-vdW-DF2": -0.38, "PBE0-D3(BJ)": -0.38}, "top": {"r²SCAN+rVV10": 1.19, "r²SCAN": 1.38, "rev-vdW-DF2": 1.19, "PBE0-D3(BJ)": 1.33}, "products": {"r²SCAN+rVV10": -0.01, "r²SCAN": 0.17, "rev-vdW-DF2": 0.13, "PBE0-D3(BJ)": 0.12}}, "barrier_eV": {"r²SCAN+rVV10": 1.64, "r²SCAN": 1.67, "rev-vdW-DF2": 1.57, "PBE0-D3(BJ)": 1.71}, "r²SCAN+rVV10": {"zero-point_energies_to_add_eV": {"before the top": 0.08, "top": 0.0, "products": 0.11}, "top's_imaginary_wavenumber_with_the_rest_of_the_film_held_per_cm": 768, "bare_film": {"M's_neighbours_Å": "O 1.62, O 1.63, O 1.63, C 1.84", "X's_neighbours_Å": "Si 1.63, Si 1.64", "angles_at_X_from_M_degrees": [130], "distances_Å": {"M–X": 1.63}, "Bader_charges": {"M": 3.15, "X": -1.64}, "gap_at_Γ_eV": {"r²SCAN+rVV10": 5.91, "PBE0-D3(BJ)": 7.65}}, "before the top": {"distances_Å": {"M–X": 1.64, "M–Y": 3.92, "Y–H": 0.97, "X–H": 1.92}, "Bader_charges": {"M": 3.15, "X": -1.64, "Y": -1.26, "H": 0.64}, "Y's_neighbours_Å": "H 0.97, H 0.97", "gap_at_Γ_eV": {"r²SCAN+rVV10": 5.9, "PBE0-D3(BJ)": 7.69}}, "top": {"distances_Å": {"M–X": 1.95, "M–Y": 1.81, "Y–H": 1.13, "X–H": 1.28}, "Bader_charges": {"M": 3.17, "X": -1.56, "Y": -1.42, "H": 0.66}, "gap_at_Γ_eV": {"r²SCAN+rVV10": 5.69, "PBE0-D3(BJ)": 7.46}}, "products": {"distances_Å": {"M–X": 3.05, "M–Y": 1.65, "Y–H": 1.85, "X–H": 0.98}, "Bader_charges": {"M": 3.15, "X": -1.47, "Y": -1.45, "H": 0.64}, "Y's_neighbours_Å": "H 0.97, Si 1.65", "gap_at_Γ_eV": {"r²SCAN+rVV10": 5.89, "PBE0-D3(BJ)": 7.64}}, "atoms_about_M_at_the_top_Å": "Si(M) 0.00 0.00 0.00; O 1.53 0.04 -0.60; O -0.60 -1.51 0.23; O(Y) -1.20 1.32 -0.24; C 0.31 0.58 1.76; O(X) -0.64 -0.02 -1.84; H(H) -1.34 0.89 -1.28; H 0.67 1.62 1.76; H -0.61 0.57 2.36; H 1.05 -0.03 2.28; H -1.89 1.63 0.40; H -3.19 -0.29 0.46; Si -0.12 0.00 -3.38; H -3.27 -0.56 -1.87; C 1.22 1.24 -3.67; O 0.39 -1.48 -3.78; H -0.80 3.98 0.41; O -3.20 2.39 1.39; H -3.55 1.17 -2.13; C -3.73 0.17 -2.54; O -1.44 0.37 -4.28", "rates": {"25 °C": {"log10_prefactor_per_s": 13.0, "log10_rate_once_there_per_s": -14.7, "log10_rate_at_1_bar_per_s": -15.2, "its_range_over_the_methods": [-18.2, -15.0], "free_energy_of_reaction_eV": 0.54}, "400 °C": {"log10_prefactor_per_s": 12.0, "log10_rate_once_there_per_s": -0.3, "log10_rate_at_1_bar_per_s": -4.0, "its_range_over_the_methods": [-5.4, -4.0], "free_energy_of_reaction_eV": 1.15}, "900 °C": {"log10_prefactor_per_s": 11.6, "log10_rate_once_there_per_s": 4.6, "log10_rate_at_1_bar_per_s": -0.1, "its_range_over_the_methods": [-0.9, -0.1], "free_energy_of_reaction_eV": 1.92}}}}, {"cell": 1, "atoms_M_and_X": [3, 74], "chosen_for": "being typical", "outcome": "The path has one saddle.", "over_the_free_gas_and_the_bare_film_eV": {"before the top": {"r²SCAN+rVV10": -0.3, "r²SCAN": -0.1, "rev-vdW-DF2": -0.11, "PBE0-D3(BJ)": -0.14}, "top": {"r²SCAN+rVV10": 1.16, "r²SCAN": 1.37, "rev-vdW-DF2": 1.18, "PBE0-D3(BJ)": 1.29}, "products": {"r²SCAN+rVV10": -0.18, "r²SCAN": 0.0, "rev-vdW-DF2": -0.05, "PBE0-D3(BJ)": -0.13}}, "barrier_eV": {"r²SCAN+rVV10": 1.46, "r²SCAN": 1.47, "rev-vdW-DF2": 1.3, "PBE0-D3(BJ)": 1.43}, "r²SCAN+rVV10": {"zero-point_energies_to_add_eV": {"before the top": 0.11, "top": 0.02, "products": 0.11}, "top's_imaginary_wavenumber_with_the_rest_of_the_film_held_per_cm": 523, "bare_film": {"M's_neighbours_Å": "O 1.62, O 1.62, O 1.62, C 1.84", "X's_neighbours_Å": "Si 1.62, Si 1.62", "angles_at_X_from_M_degrees": [168], "distances_Å": {"M–X": 1.62}, "Bader_charges": {"M": 3.17, "X": -1.66}, "gap_at_Γ_eV": {"r²SCAN+rVV10": 5.91, "PBE0-D3(BJ)": 7.65}}, "before the top": {"distances_Å": {"M–X": 1.62, "M–Y": 3.25, "Y–H": 0.97, "X–H": 2.93}, "Bader_charges": {"M": 3.17, "X": -1.65, "Y": -1.27, "H": 0.63}, "Y's_neighbours_Å": "H 0.97, H 0.97", "gap_at_Γ_eV": {"r²SCAN+rVV10": 5.71, "PBE0-D3(BJ)": 7.65}}, "top": {"distances_Å": {"M–X": 2.11, "M–Y": 1.77, "Y–H": 1.08, "X–H": 1.37}, "Bader_charges": {"M": 3.13, "X": -1.55, "Y": -1.43, "H": 0.66}, "gap_at_Γ_eV": {"r²SCAN+rVV10": 5.61, "PBE0-D3(BJ)": 7.4}}, "products": {"distances_Å": {"M–X": 3.69, "M–Y": 1.65, "Y–H": 1.76, "X–H": 0.98}, "Bader_charges": {"M": 3.15, "X": -1.49, "Y": -1.48, "H": 0.66}, "Y's_neighbours_Å": "H 0.97, Si 1.65", "gap_at_Γ_eV": {"r²SCAN+rVV10": 5.93, "PBE0-D3(BJ)": 7.68}}, "atoms_about_M_at_the_top_Å": "Si(M) 0.00 0.00 0.00; O -0.53 1.43 0.57; O -1.36 -0.99 0.08; O(Y) 0.79 -0.89 1.31; C 0.27 0.02 -1.83; H(H) 1.65 -0.24 1.23; O(X) 2.01 0.60 0.21; H -0.69 -0.07 -2.34; H 0.78 0.94 -2.13; H 0.34 -1.12 2.16; H 0.90 -0.82 -2.15; Si -1.46 -2.60 0.15; O -0.04 -3.26 -0.28; Si 3.46 0.15 -0.34; H 2.14 2.70 1.42; O 3.45 -0.06 -1.96; O -0.36 -1.72 3.57; O 3.82 -1.34 0.25; C 4.76 1.35 0.20; H 4.59 1.60 1.25", "rates": {"25 °C": {"log10_prefactor_per_s": 13.6, "log10_rate_once_there_per_s": -11.2, "log10_rate_at_1_bar_per_s": -15.1, "its_range_over_the_methods": [-18.5, -15.1], "free_energy_of_reaction_eV": 0.37}, "400 °C": {"log10_prefactor_per_s": 12.6, "log10_rate_once_there_per_s": 1.6, "log10_rate_at_1_bar_per_s": -4.3, "its_range_over_the_methods": [-5.8, -4.3], "free_energy_of_reaction_eV": 0.99}, "900 °C": {"log10_prefactor_per_s": 12.2, "log10_rate_once_there_per_s": 5.9, "log10_rate_at_1_bar_per_s": -0.4, "its_range_over_the_methods": [-1.3, -0.4], "free_energy_of_reaction_eV": 1.78}}}}, {"cell": 1, "atoms_M_and_X": [16, 56], "chosen_for": "a low top", "outcome": "The path has one saddle.", "over_the_free_gas_and_the_bare_film_eV": {"before the top": {"r²SCAN+rVV10": -0.3, "r²SCAN": -0.1, "rev-vdW-DF2": -0.11, "PBE0-D3(BJ)": -0.14}, "top": {"r²SCAN+rVV10": 0.97, "r²SCAN": 1.19, "rev-vdW-DF2": 0.98, "PBE0-D3(BJ)": 1.12}, "products": {"r²SCAN+rVV10": -0.04, "r²SCAN": 0.16, "rev-vdW-DF2": 0.04, "PBE0-D3(BJ)": 0.06}}, "barrier_eV": {"r²SCAN+rVV10": 1.27, "r²SCAN": 1.29, "rev-vdW-DF2": 1.09, "PBE0-D3(BJ)": 1.26}, "r²SCAN+rVV10": {"zero-point_energies_to_add_eV": {"before the top": 0.1, "top": 0.01, "products": 0.11}, "top's_imaginary_wavenumber_with_the_rest_of_the_film_held_per_cm": 545, "bare_film": {"M's_neighbours_Å": "O 1.62, O 1.62, O 1.63, C 1.85", "X's_neighbours_Å": "Si 1.62, Si 1.62", "angles_at_X_from_M_degrees": [152], "distances_Å": {"M–X": 1.62}, "Bader_charges": {"M": 3.16, "X": -1.65}, "gap_at_Γ_eV": {"r²SCAN+rVV10": 5.91, "PBE0-D3(BJ)": 7.65}}, "before the top": {"distances_Å": {"M–X": 1.61, "M–Y": 3.15, "Y–H": 0.97, "X–H": 2.86}, "Bader_charges": {"M": 3.16, "X": -1.65, "Y": -1.28, "H": 0.63}, "Y's_neighbours_Å": "H 0.97, H 0.97", "gap_at_Γ_eV": {"r²SCAN+rVV10": 5.7, "PBE0-D3(BJ)": 7.64}}, "top": {"distances_Å": {"M–X": 2.02, "M–Y": 1.77, "Y–H": 1.09, "X–H": 1.34}, "Bader_charges": {"M": 3.14, "X": -1.57, "Y": -1.43, "H": 0.66}, "gap_at_Γ_eV": {"r²SCAN+rVV10": 5.7, "PBE0-D3(BJ)": 7.56}}, "products": {"distances_Å": {"M–X": 3.33, "M–Y": 1.65, "Y–H": 1.67, "X–H": 0.98}, "Bader_charges": {"M": 3.14, "X": -1.5, "Y": -1.49, "H": 0.66}, "Y's_neighbours_Å": "H 0.98, Si 1.65", "gap_at_Γ_eV": {"r²SCAN+rVV10": 5.94, "PBE0-D3(BJ)": 7.7}}, "atoms_about_M_at_the_top_Å": "Si(M) 0.00 0.00 0.00; O -0.23 1.49 0.62; O -1.62 -0.45 -0.26; O(Y) 0.32 -0.11 -1.73; C 0.59 -1.31 1.16; O(X) 1.93 0.50 -0.37; H(H) 1.32 0.29 -1.55; H 1.12 -2.09 0.60; H -0.27 0.27 -2.42; H 1.30 -0.89 1.88; H -0.23 -1.79 1.70; Si 3.50 0.67 -0.12; O -1.16 0.43 -3.92; C 4.16 -0.33 1.29; O 3.84 2.25 0.10; O 2.69 -0.02 -3.64; O 4.27 0.19 -1.50; Si 3.80 -0.79 -2.71", "rates": {"25 °C": {"log10_prefactor_per_s": 13.8, "log10_rate_once_there_per_s": -7.7, "log10_rate_at_1_bar_per_s": -11.6, "its_range_over_the_methods": [-15.2, -11.6], "free_energy_of_reaction_eV": 0.52}, "400 °C": {"log10_prefactor_per_s": 12.8, "log10_rate_once_there_per_s": 3.3, "log10_rate_at_1_bar_per_s": -2.6, "its_range_over_the_methods": [-4.2, -2.6], "free_energy_of_reaction_eV": 1.14}, "900 °C": {"log10_prefactor_per_s": 12.5, "log10_rate_once_there_per_s": 7.0, "log10_rate_at_1_bar_per_s": 0.7, "its_range_over_the_methods": [-0.2, 0.7], "free_energy_of_reaction_eV": 1.94}}}}, {"cell": 2, "atoms_M_and_X": [19, 49], "chosen_for": "being typical", "outcome": "The path has one saddle. The barrier counts from another minimum of the molecule's, which lies 0.04 eV under the path's start. With the rest of the film held, the reacting atoms have no unstable vibration at the top, so their softest stands in for it, and any rate is rougher. The products' lowest form is 0.10 eV under the path's own end.", "over_the_free_gas_and_the_bare_film_eV": {"before the top": {"r²SCAN+rVV10": -0.3, "r²SCAN": -0.13, "rev-vdW-DF2": -0.19, "PBE0-D3(BJ)": -0.22}, "top": {"r²SCAN+rVV10": 1.42, "r²SCAN": 1.58, "rev-vdW-DF2": 1.39, "PBE0-D3(BJ)": 1.51}, "products": {"r²SCAN+rVV10": 0.05, "r²SCAN": 0.21, "rev-vdW-DF2": 0.13, "PBE0-D3(BJ)": 0.12}}, "barrier_eV": {"r²SCAN+rVV10": 1.72, "r²SCAN": 1.71, "rev-vdW-DF2": 1.59, "PBE0-D3(BJ)": 1.73}, "r²SCAN+rVV10": {"zero-point_energies_to_add_eV": {"before the top": 0.09, "top": 0.02, "products": 0.09}, "bare_film": {"M's_neighbours_Å": "O 1.63, O 1.63, O 1.63, C 1.84", "X's_neighbours_Å": "Si 1.63, Si 1.63", "angles_at_X_from_M_degrees": [148], "distances_Å": {"M–X": 1.63}, "Bader_charges": {"M": 3.15, "X": -1.65}, "gap_at_Γ_eV": {"r²SCAN+rVV10": 5.89, "PBE0-D3(BJ)": 7.66}}, "before the top": {"distances_Å": {"M–X": 1.62, "M–Y": 3.35, "Y–H": 0.97, "X–H": 4.49}, "Bader_charges": {"M": 3.15, "X": -1.65, "Y": -1.26, "H": 0.6}, "Y's_neighbours_Å": "H 0.97, H 0.97", "gap_at_Γ_eV": {"r²SCAN+rVV10": 5.8, "PBE0-D3(BJ)": 7.6}}, "top": {"distances_Å": {"M–X": 1.93, "M–Y": 1.84, "Y–H": 1.43, "X–H": 1.06}, "Bader_charges": {"M": 3.14, "X": -1.54, "Y": -1.38, "H": 0.66}, "gap_at_Γ_eV": {"r²SCAN+rVV10": 5.71, "PBE0-D3(BJ)": 7.53}}, "products": {"distances_Å": {"M–X": 3.28, "M–Y": 1.63, "Y–H": 3.08, "X–H": 0.97}, "Bader_charges": {"M": 3.15, "X": -1.45, "Y": -1.48, "H": 0.65}, "Y's_neighbours_Å": "H 0.98, Si 1.63", "gap_at_Γ_eV": {"r²SCAN+rVV10": 5.87, "PBE0-D3(BJ)": 7.66}}, "atoms_about_M_at_the_top_Å": "Si(M) 0.00 0.00 0.00; O -0.65 -0.57 -1.40; O 1.47 -0.81 0.01; O(Y) -1.21 1.38 0.05; C -0.66 -0.75 1.59; O(X) 0.98 1.62 -0.36; H(H) 0.02 2.04 -0.26; H -1.55 1.56 0.94; H -1.50 -1.39 1.29; H 0.08 -1.37 2.10; H -1.07 -0.02 2.30; Si 2.24 2.71 -0.19; H -3.38 0.56 -1.83; H -3.78 0.60 1.09; O 3.29 2.17 0.91; O 2.99 2.91 -1.61; H 0.50 4.44 -0.22; C 1.41 4.25 0.36; H -2.58 3.48 1.28; H 1.12 4.17 1.41", "rates": {"25 °C": {"log10_prefactor_per_s": 13.2, "log10_rate_once_there_per_s": -15.9, "log10_rate_at_1_bar_per_s": -19.3, "its_range_over_the_methods": [-22.0, -18.8], "free_energy_of_reaction_eV": 0.59}, "400 °C": {"log10_prefactor_per_s": 12.4, "log10_rate_once_there_per_s": -0.5, "log10_rate_at_1_bar_per_s": -5.9, "its_range_over_the_methods": [-7.1, -5.7], "free_energy_of_reaction_eV": 1.18}, "900 °C": {"log10_prefactor_per_s": 12.2, "log10_rate_once_there_per_s": 4.8, "log10_rate_at_1_bar_per_s": -1.2, "its_range_over_the_methods": [-1.8, -1.0], "free_energy_of_reaction_eV": 1.92}}}}, {"cell": 3, "atoms_M_and_X": [22, 48], "chosen_for": "a low top and low products", "outcome": "The path has one saddle.", "over_the_free_gas_and_the_bare_film_eV": {"before the top": {"r²SCAN+rVV10": -0.45, "r²SCAN": -0.28, "rev-vdW-DF2": -0.37, "PBE0-D3(BJ)": -0.36}, "top": {"r²SCAN+rVV10": 1.0, "r²SCAN": 1.17, "rev-vdW-DF2": 0.97, "PBE0-D3(BJ)": 1.14}, "products": {"r²SCAN+rVV10": -0.59, "r²SCAN": -0.46, "rev-vdW-DF2": -0.56, "PBE0-D3(BJ)": -0.53}}, "barrier_eV": {"r²SCAN+rVV10": 1.44, "r²SCAN": 1.45, "rev-vdW-DF2": 1.34, "PBE0-D3(BJ)": 1.5}, "r²SCAN+rVV10": {"zero-point_energies_to_add_eV": {"before the top": 0.09, "top": 0.0, "products": 0.1}, "top's_imaginary_wavenumber_with_the_rest_of_the_film_held_per_cm": 705, "bare_film": {"M's_neighbours_Å": "O 1.62, O 1.64, O 1.65, C 1.84", "X's_neighbours_Å": "Si 1.63, Si 1.65", "angles_at_X_from_M_degrees": [128], "distances_Å": {"M–X": 1.65}, "Bader_charges": {"M": 3.14, "X": -1.64}, "gap_at_Γ_eV": {"r²SCAN+rVV10": 5.89, "PBE0-D3(BJ)": 7.6}}, "before the top": {"distances_Å": {"M–X": 1.64, "M–Y": 3.96, "Y–H": 0.97, "X–H": 3.51}, "Bader_charges": {"M": 3.14, "X": -1.64, "Y": -1.26, "H": 0.62}, "Y's_neighbours_Å": "H 0.97, H 0.97", "gap_at_Γ_eV": {"r²SCAN+rVV10": 5.8, "PBE0-D3(BJ)": 7.67}}, "top": {"distances_Å": {"M–X": 2.08, "M–Y": 1.79, "Y–H": 1.12, "X–H": 1.29}, "Bader_charges": {"M": 3.14, "X": -1.55, "Y": -1.43, "H": 0.66}, "gap_at_Γ_eV": {"r²SCAN+rVV10": 5.78, "PBE0-D3(BJ)": 7.55}}, "products": {"distances_Å": {"M–X": 3.66, "M–Y": 1.65, "Y–H": 1.79, "X–H": 0.98}, "Bader_charges": {"M": 3.14, "X": -1.5, "Y": -1.46, "H": 0.68}, "Y's_neighbours_Å": "H 0.97, Si 1.65", "gap_at_Γ_eV": {"r²SCAN+rVV10": 5.87, "PBE0-D3(BJ)": 7.63}}, "atoms_about_M_at_the_top_Å": "Si(M) 0.00 0.00 0.00; O 0.83 -1.13 -0.84; O -1.27 -0.73 0.78; O(Y) 0.44 1.51 -0.86; C 0.95 0.48 1.55; O(X) -1.36 0.44 -1.51; H(H) -0.51 1.40 -1.46; H 0.40 1.26 2.09; H 1.04 -0.38 2.23; H 0.80 2.32 -0.46; H 1.96 0.87 1.35; Si 2.40 -1.30 -1.23; Si -2.97 0.61 -1.54; O -3.61 -0.11 -0.23; O 1.48 3.84 0.20; O -3.33 2.19 -1.50; H -1.10 2.47 -3.33; O -3.63 -0.03 -2.87", "rates": {"25 °C": {"log10_prefactor_per_s": 13.3, "log10_rate_once_there_per_s": -11.1, "log10_rate_at_1_bar_per_s": -11.8, "its_range_over_the_methods": [-14.7, -11.2], "free_energy_of_reaction_eV": -0.04}, "400 °C": {"log10_prefactor_per_s": 12.2, "log10_rate_once_there_per_s": 1.4, "log10_rate_at_1_bar_per_s": -2.6, "its_range_over_the_methods": [-3.9, -2.4], "free_energy_of_reaction_eV": 0.56}, "900 °C": {"log10_prefactor_per_s": 11.9, "log10_rate_once_there_per_s": 5.7, "log10_rate_at_1_bar_per_s": 0.7, "its_range_over_the_methods": [-0.1, 0.8], "free_energy_of_reaction_eV": 1.32}}}}], "run_times": ["r²SCAN+rVV10 relaxation of the film alone, in VASP, 3 runs (143 atoms): 249 to 513 s each on 16 vCPUs (Intel Xeon).", "a search for the reaction's paths with the learned potential PET-MAD and D3(BJ), 3 runs (146 atoms): 4,741 to 7,944 s each on 8 vCPUs (AMD EPYC).", "r²SCAN+rVV10 search for the saddle and its two sides, in VASP, with the learned potential PET-MAD choosing the steps, 5 runs (146 atoms): 1,962 to 2,963 s each on 16 vCPUs (AMD EPYC, Intel Xeon).", "r²SCAN+rVV10 relaxation of the products, in VASP, with the learned potential PET-MAD choosing the steps, 5 runs (146 atoms): 246 to 473 s each on 16 vCPUs (AMD EPYC, Intel Xeon).", "single points in r²SCAN+rVV10, then rev-vdW-DF2, then r²SCAN, then PBE0-D3(BJ), in VASP, 19 runs (3 to 146 atoms): 158 to 1,603 s each on 16 vCPUs (AMD EPYC, Intel Xeon).", "r²SCAN+rVV10 vibrations of the reacting atoms, by finite differences, in VASP, 20 runs (143 to 146 atoms): 509 to 2,236 s each on 16 vCPUs (AMD EPYC, Intel Xeon).", "r²SCAN+rVV10 single points with no spin, opposed spins and as a triplet, in VASP, 10 runs (146 atoms): 497 to 966 s each on 16 vCPUs (AMD EPYC, Intel Xeon).", "r²SCAN+rVV10 relaxation of the film once the gas is taken out, in VASP, with the learned potential PET-MAD choosing the steps, 5 runs (143 atoms): 195 to 397 s each on 16 vCPUs (AMD EPYC, Intel Xeon).", "r²SCAN+rVV10 relaxation and vibrations of the free gas, in VASP (3 atoms): 507 s on 16 vCPUs (Intel Xeon)."]}